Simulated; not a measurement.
{"formula": "CuC2N3", "space_group": "Cmcm", "property": "large polarons", "method": {"name": "r²SCAN+rVV10, by Fröhlich's model and Feynman's solution of it, from the band masses, the Born charges and the vibrations at Γ, with the response to a field in r²SCAN", "program": "dft", "known_error": "In our tests on six simple semiconductors and halides, the electrons' coupling lay within 20% of the value that follows from measurements in five (listed by Devreese, arXiv:cond-mat/0004497) and was half of it in CuCl (whose measured phonon we took from memory), and holes, edges of d or f bands and compounds of Pb, Bi or Po weren't tested."}, "notes": ["Masses are in electron masses, at the polar phonons' energy from each band edge, and α is the Fröhlich coupling. The model leaves out short-range forces, which can trap a carrier whatever its α.", "Here k is in the reciprocal vectors of the cell that is given.", "The remaining notes are on the crystal's structure and ground state.", "The gap in r²SCAN+rVV10 is typically 20 to 30% too narrow, by our tests."], "caution": "Some of these results are doubtful; see the notes after them.", "structure": {"cell": {"a": 3.37, "b": 5.791, "c": 15.611}, "sites": [["Cu", "4a", 0, 0, 0], ["C", "8f", 0, 0.1842, 0.1767], ["N", "4c", 0, 0.2846, 0.25], ["N", "8f", 0, 0.1196, 0.1059]], "relaxed_in": "r²SCAN+rVV10", "starting_structure": "a calculated one from the Materials Cloud three-dimensional crystals database, as copied in the data set Massive Atomic Diversity"}, "values": {"electron_frohlich_coupling": 0.967, "electron_polaron_binding_meV": 29, "electron_polaron_mass_m_e": 0.44, "hole_frohlich_coupling": 2.26, "hole_polaron_binding_meV": 66, "hole_polaron_mass_m_e": 2.0, "mean_longitudinal_polar_phonon_meV": 31}, "ground_state": {"method": "r²SCAN+rVV10", "program": "dft", "energy_above_hull_meV_per_atom": 346, "magnetic_order": "none"}, "notes_on_the_results": {"notes": ["ε∞ is 4.40 and ε₀ is 5.60, and 1/ε∞ − 1/ε₀, as a mean over directions, is 0.0555. The longitudinal polar modes that screen most lie between 7 and 289 meV. One mean stands for them only roughly.", "Electrons, at the zone-boundary point k = (0.5, 0.5, 0): the conductivity mass is 0.37, and α uses ⟨√m⟩² = 0.42. Summed over the polar modes, α is 0.97, and with a mean phonon of 29 meV the length √(ħ/2mω) is 17.6 Å. The polaron is bound by 28.7 meV, and its mass is 0.44. By direction and band, the masses run from about 0.19 to 1.1 or more, so one mass stands for them only roughly.", "Holes, at the zone-boundary point k = (0, 1, 0): the conductivity mass is 1.0, and α uses ⟨√m⟩² = 2.0. Summed over the polar modes, α is 2.26, and with a mean phonon of 28 meV the length √(ħ/2mω) is 8.2 Å. The polaron is bound by 66.0 meV, and its mass is 2.0. With the band's anisotropy, the coupling adds to the polaron's mass, to first order, as α = 3.28 would in a round band. By direction and band, the masses run from about 0.38 to 130 or more, so one mass stands for them only roughly. Many carriers would lie further from the edge than the band was followed, so the conductivity mass and the polaron's mass are rough. Another valley at a point near k = (0.29, 1, 0), 0.07 eV further from the gap, is left out.", "Each band within 0.12 eV of an edge is calculated out to 0.4 Å⁻¹ from it, and interpolated smoothly between the calculated directions. The conductivity mass is from the carriers' mean squared speed in those bands, by Boltzmann's weights. Their kT is set to two fifths of the phonons' energy, so that a parabolic band's current would be carried at that energy.", "For the coupling and the range of masses, a band is taken as a parabola in each direction, which understates α and the polaron's mass where it flattens further out. Where it doesn't reach the phonons' energy, the parabola is fitted where it comes nearest to that, and is rough. In the coupling, a split-off band counts by its Boltzmann factor at 300 K, or is left out if it's over 0.04 eV away and flat in some direction. A polaron's mass is the conductivity mass times the factor that Feynman's whole solution gives for the ellipsoid that best fits its band.", "The lowest vibration at Γ, at 15 cm⁻¹, is too near zero to tell whether the crystal would distort."]}, "run_times": {"this_property": ["r²SCAN+rVV10 finite-difference Γ-point phonons with their ground state (12 atoms, 128 k-points): 7.2 min on 16 vCPUs (AMD EPYC).", "r²SCAN DFPT permittivity and Born charges with their ground state (12 atoms, 128 k-points, 128-point k-mesh for the field's response in a reduced basis): 2.1 min on 16 vCPUs (Intel Xeon).", "r²SCAN+rVV10 single point with band energies (12 atoms, 60 k-points, bands at 91 k-points): 5 s on 16 vCPUs (AMD EPYC).", "r²SCAN+rVV10 single point with band energies, 10 runs (12 atoms, 60 k-points): from 11 s (bands at 14 k-points) to 59 s (bands at 169 k-points) on 4 vCPUs (Intel Xeon), summing to 3.4 min.", "Together these used 2.8 vCPU-hours."]}}